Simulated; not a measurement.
{"formula": "LaCrTaO6", "space_group": "P-31c", "property": "magnetocrystalline anisotropy and orbital moments", "method": {"name": "r²SCAN with spin–orbit coupling, by second variation with a local stand-in for r²SCAN's exchange–correlation kernel in the spins' response", "program": "dft", "known_error": "On insulators with first-row d³ or high-spin d⁵ ions in our tests, it missed the measured anisotropy by up to 0.35 meV per magnetic atom."}, "notes": ["The finest k-mesh has 1,568 points, with 135 empty bands and a smearing of 0.1 eV.", "The remaining notes are on the crystal's structure and ground state.", "r²SCAN+U can choose the wrong magnetic order, or give one to a crystal that really has none."], "caution": "Some of these results are doubtful; see the notes after them.", "values": {"anisotropy_constant_MJ_per_m3": null}, "structure": {"cell": {"a": 5.148, "c": 10.386}, "sites": [["La", "2b", 0, 0, 0], ["Cr", "2c", "1/3", "2/3", 0.25], ["Ta", "2d", "2/3", "1/3", 0.25], ["O", "12i", 0.0095, 0.3772, 0.1461]], "relaxed_in": "r²SCAN+U (U = 1 eV on Cr)", "starting_structure": "a calculated one from the Open Quantum Materials Database"}, "ground_state": {"method": "r²SCAN+U", "program": "dft", "energy_above_hull_meV_per_atom": 64, "magnetic_order": "ferromagnetic"}, "notes_on_the_results": {"notes": ["None of the figures below is given as a value, since r²SCAN loses the gap that the crystal has in its ground state.", "Spin–orbit coupling is added to the collinear state by second variation. In r²SCAN the spin moments within atomic spheres are Cr 1.78 μB. This calculation leaves out the U, so its moments and gap differ from the ground state's. The net spin moment gives μ₀M = 0.20 T.", "The easy axis comes out as c. Spins at right angles to it, along [1 −1 0], cost 0.0264 meV per magnetic atom more, so K = 0.0354 MJ/m³, to within about 0.0279 from the k-points and their smearing.", "Orbital moments within atomic spheres, in second variation, with the spins along c and then along [1 −1 0], and positive where parallel to the atom's spin: Cr −0.042 and −0.065; Ta −0.003 and −0.001 μB.", "The remaining notes are on the crystal's structure and ground state.", "In our tests on oxides of tetravalent or pentavalent Cr, so narrow a gap in r²SCAN with a U was typically a quarter of HSE06's. So it may be several times too narrow, though the only one that we could set against measurement was too wide."]}, "run_times": {"this_property": ["r²SCAN single point with force-theorem magnetic anisotropy (18 atoms, 75 k-points, spin-polarised): 66 s on 4 vCPUs (AMD EPYC).", "r²SCAN single point with force-theorem magnetic anisotropy, 2 runs (18 atoms, 196 k-points, spin-polarised): 52 s and 1.8 min (1,568-point k-mesh for the non-self-consistent bands) on 16 vCPUs (AMD EPYC).", "pymatgen, Ewald sums of magnetic dipoles: 2 s on 4 vCPUs (AMD EPYC).", "Together these used 47 vCPU-minutes."]}}